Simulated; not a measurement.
{"formula": "AgAl5Se8", "space_group": "P-42m", "property": "large polarons", "method": {"name": "r²SCAN+rVV10, by Fröhlich's model and Feynman's solution of it, from the band masses, the Born charges and the vibrations at Γ, with the response to a field in r²SCAN", "program": "dft", "known_error": "In our tests on six simple semiconductors and halides, the electrons' coupling lay within 20% of the value that follows from measurements in five (listed by Devreese, arXiv:cond-mat/0004497) and was half of it in CuCl (whose measured phonon we took from memory), and holes, edges of d or f bands and compounds of Pb, Bi or Po weren't tested."}, "notes": ["Spin–orbit coupling is left out. Where an edge is made of the levels of Se, other than s levels, it can change that carrier's mass severalfold, and the other values change with the mass.", "Masses are in electron masses, at the polar phonons' energy from each band edge, and α is the Fröhlich coupling. The model leaves out short-range forces, which can trap a carrier whatever its α.", "The remaining notes are on the crystal's structure and ground state.", "r²SCAN+rVV10 puts Cu's and Ag's filled d levels too high, so such a compound's gap is typically 0.6 to 1.1 eV too narrow, and can close."], "structure": {"cell": {"a": 5.447, "c": 11.552}, "sites": [["Ag", "1a", 0, 0, 0], ["Al", "1b", 0.5, 0.5, 0.5], ["Al", "4m", 0, 0.5, 0.2562], ["Se", "4n", 0.2362, 0.2362, 0.3885], ["Se", "4n", 0.2689, 0.2689, 0.8611]], "relaxed_in": "r²SCAN+rVV10", "starting_structure": "a calculated one, made by putting other elements into a structure from the Materials Project or the Crystallography Open Database and relaxing it with the learned potential PET-OMat"}, "values": {"electron_frohlich_coupling": 0.528, "electron_polaron_binding_meV": 20, "electron_polaron_mass_m_e": 0.26, "hole_frohlich_coupling": 1.36, "hole_polaron_binding_meV": 50, "hole_polaron_mass_m_e": 1.6, "mean_longitudinal_polar_phonon_meV": 37}, "ground_state": {"method": "r²SCAN+rVV10", "program": "dft", "energy_above_hull_meV_per_atom": 14, "magnetic_order": "none"}, "notes_on_the_results": {"notes": ["ε∞ is 5.64 and ε₀ is 8.13, and 1/ε∞ − 1/ε₀, as a mean over directions, is 0.0543. The longitudinal polar modes that screen most lie between 15 and 53 meV. One mean stands for them only roughly.", "Electrons, at Γ: the conductivity mass is 0.24, and α uses ⟨√m⟩² = 0.24. Summed over the polar modes, α is 0.53, and with a mean phonon of 37 meV the length √(ħ/2mω) is 20.9 Å. The polaron is bound by 19.5 meV, and its mass is 0.26.", "Holes, at A: the conductivity mass is 1.1, and α uses ⟨√m⟩² = 1.6, over 2 bands. Summed over the polar modes, α is 1.36, and with a mean phonon of 36 meV the length √(ħ/2mω) is 8.1 Å. The polaron is bound by 49.9 meV, and its mass is 1.6. With the band's anisotropy, the coupling is taken to add to the polaron's mass as α = 2.01 would in a round band. By direction and band, the masses run from about 0.33 to 16 or more, so one mass stands for them only roughly."]}, "run_times": {"this_property": ["r²SCAN+rVV10 finite-difference Γ-point phonons with their ground state (14 atoms, 75 k-points): 98 s on 16 vCPUs (AMD EPYC).", "r²SCAN DFPT permittivity and Born charges with their ground state (14 atoms, 75 k-points, further k-points of its own for the field's response): 28 s on 16 vCPUs (AMD EPYC).", "r²SCAN+rVV10 single point with band energies, 2 runs (14 atoms, 32 k-points, bands at 49 k-points): 12 to 13 s each on 16 vCPUs (AMD EPYC).", "Together these used 40 vCPU-minutes."]}}